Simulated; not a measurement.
{"material": "amorphous SiO₂/largely crystalline HfO₂ with an oxide layer of 75% Sn and 25% C", "family": "dipole layers between amorphous silica and largely crystalline hafnia", "design": {"dopant": "C", "codopant": "Sn", "share": 75}, "added_cations_1e14_per_cm2": {"C": 1.81, "Sn": 5.44}, "method": "Learned potentials made this structure. NEP89 quenched the two films, and PET-MAD relaxed them, and then, with every mass set to 25 u, melted the middle of the stack at 5000 K, held it at 3200 K for 4.5 ps, cooled it to 1400 K in 9 ps and then to 100 K, and relaxed it. r²SCAN at 500 eV (PAW, Γ point, dipole correction) then relaxed it for up to 12 steps, towards 0.12 eV/Å. Atoms tagged 0 stayed where the potentials put them, and those tagged 2 moved as one body. The undoped stacks' and crystalline oxides' values were calculated beforehand in the DFT code, with the same PAW files. A threshold shift is the vacuum step of a blank, which is the same stack with a layer of HfO₂, less this stack's. In trials with C alone, no chain of bonds joined the silica to the hafnia in 12 of 16 cells. The shift of such a cell is that of two separate faces with the oxide between them, and not of a bonded gate stack. About half of the carbon was free CO₂.", "check_against_measurements": "This method missed its check: for six elements, differences between mean shifts were 0.32 V off, where 0.25 was allowed and predicting no change gives 0.44. That supports a large change's direction, and not its size. The other quantities are unchecked. No measured shift was compared for C. No measured shift was compared for Sn.", "limits": "There is no silicon channel, gate metal or fixed charge, and the layer was put at the interface by hand. The potentials have no explicit long-range electrostatics. PET-MAD's energies favour large dipoles more than r²SCAN's do, so it probably exaggerates differences between layers. The slab's free faces can set its gap. The melt's height is fixed by an assumed volume for each oxide, which the added thickness mostly repeats.", "note": "This is one small glass. Its step scatters from glass to glass by 0.6 to 1.2 V, depending on the layer, so only the mean of many is a prediction. A state's shares are as the DFT code divides it among the atoms, and another division would give other shares.", "zero_of_the_shifts": "The blank only adds HfO₂ to HfO₂, which should shift nothing, yet its vacuum step lies 0.26 ± 0.05 V from that of the stack with no layer, for an unknown cause. So the zero of these shifts is unsure by about that much, and those from the blank were mostly more negative than the measured ones. This layer's mean shift is negative from the blank and positive from the stack with no layer, so the calculation doesn't show which way it moves a threshold.", "threshold_shift_of_all_cells_V": {"mean": -0.036, "standard_error": 0.083, "cells": 109, "mean_from_the_stack_with_no_layer": 0.243}, "r2SCAN": {"vacuum_step_hafnia_less_silica_eV": -0.792, "slab_gap_eV": 3.122, "highest_filled_state_shares": {"O": 0.95, "Si": 0.0, "Hf": 0.04, "Sn": 0.01, "C": 0.0}, "lowest_empty_state_shares": {"O": 0.6, "Si": 0.02, "Hf": 0.06, "Sn": 0.31, "C": 0.0}, "threshold_shift_V": -0.438, "largest_force_left_eV_per_angstrom": 0.462, "dopants": {"C": {"effective_coordination_number": 2.49, "oxygen_bond_angstrom": 1.224, "share_of_its_oxygens_on_Si": 0.0, "share_of_its_oxygens_on_Hf": 0.2}, "Sn": {"effective_coordination_number": 4.49, "oxygen_bond_angstrom": 1.994, "share_of_its_oxygens_on_Si": 0.3, "share_of_its_oxygens_on_Hf": 0.7}}, "Si_O_Si_bridges": 42, "oxygens_on_one_Si": 12, "O_O_bonds": 0}, "structure_from_the_learned_potentials": {"cell_angstrom": [10.5, 10.5, 30.0], "elements": "O Si O O Si Si O O O O O Si O Si O Si O O Si O O O O Si Si O Si O Si O Si O O O Si Si O O Si O O O Si O Si O Si Si Si O O O Si Si O O O Si O O O O O O O Si O O O O O O O O O Hf Hf O O O O O O O O Hf O O O O O O O Hf O O O O O O Hf Hf O O O O Hf O Hf Hf O O O Hf Hf O O O O Hf O O O Hf O Hf O O O Hf Hf Hf O Hf O Hf O Hf Hf Hf Hf O O Hf Sn O O Sn O O O O O O O O O C O O O Sn O C O Sn Sn Sn", "tags": "100000110010011000101101101111001010101110010001001100001110001000001010212211122222122112221212211112211111122111121221112122222222221111221111111111111111111111111111", "positions_angstrom": [[8.606, 9.197, 9.762], [5.124, 1.172, 6.393], [5.323, 3.706, 8.731], [8.865, 1.651, 6.096], [7.66, 2.62, 6.615], [10.136, 1.412, 7.066], [7.817, 1.774, 12.716], [3.754, 0.597, 10.496], [8.237, 4.099, 6.362], [4.528, 6.225, 8.737], [0.036, 10.37, 12.608], [8.641, 9.618, 8.223], [7.549, 8.554, 5.371], [3.608, 1.16, 12.03], [2.981, 2.662, 12.034], [0.167, 6.698, 8.757], [8.772, 8.165, 7.521], [3.753, 8.69, 9.198], [2.903, 10.018, 9.615], [9.89, 0.076, 7.944], [9.559, 4.178, 10.322], [5.008, 1.173, 12.763], [0.75, 8.021, 7.961], [1.042, 7.652, 14.482], [1.452, 9.681, 12.244], [2.434, 0.303, 8.256], [7.366, 8.795, 10.722], [7.772, 7.857, 11.943], [2.132, 3.55, 10.994], [3.177, 4.244, 9.997], [5.025, 7.752, 8.781], [9.002, 6.321, 5.552], [6.342, 2.067, 10.474], [10.246, 2.674, 8.094], [9.425, 5.034, 17.585], [6.013, 2.256, 8.928], [9.734, 4.714, 16.034], [3.163, 4.462, 7.333], [10.045, 2.734, 9.741], [1.253, 4.763, 11.662], [7.028, 10.293, 11.284], [3.552, 1.296, 6.012], [1.809, 5.321, 7.031], [2.609, 0.163, 12.823], [9.44, 5.14, 6.581], [1.423, 5.681, 8.584], [2.34, 0.419, 6.647], [10.262, 5.338, 11.245], [8.935, 7.883, 5.912], [7.305, 10.165, 7.498], [1.699, 9.525, 10.625], [9.533, 5.601, 12.673], [4.047, 4.688, 8.725], [1.264, 8.144, 6.412], [5.156, 1.198, 8.031], [0.493, 4.634, 6.311], [6.194, 8.064, 9.87], [7.593, 1.32, 11.162], [9.004, 1.615, 10.378], [9.471, 5.82, 8.058], [0.996, 1.225, 6.241], [10.416, 8.448, 5.508], [9.925, 7.741, 14.511], [2.024, 6.709, 6.165], [6.22, 2.295, 5.903], [6.49, 9.203, 6.45], [7.465, 2.416, 8.219], [5.609, 8.139, 7.305], [10.344, 6.717, 10.352], [2.268, 9.375, 6.124], [1.057, 2.523, 10.306], [5.518, 10.246, 5.715], [4.44, 5.048, 24.579], [8.508, 4.774, 20.557], [6.925, 10.297, 22.811], [8.4, 3.297, 24.198], [9.83, 6.667, 20.403], [5.503, 8.52, 20.905], [7.998, 10.04, 14.001], [1.675, 3.294, 22.812], [4.442, 8.546, 24.576], [6.922, 3.298, 22.816], [9.647, 3.306, 22.611], [4.443, 1.547, 24.576], [7.104, 6.7, 14.801], [5.81, 5.048, 23.106], [4.4, 10.299, 22.619], [5.361, 4.77, 16.489], [7.987, 10.001, 19.738], [1.675, 6.794, 22.815], [2.0, 1.542, 24.626], [9.695, 1.549, 24.564], [0.484, 1.599, 21.005], [0.561, 5.044, 23.098], [5.486, 10.266, 19.01], [7.254, 8.548, 24.627], [1.999, 5.042, 24.628], [6.276, 2.084, 15.266], [0.016, 8.557, 20.807], [5.551, 1.531, 21.027], [5.828, 2.956, 16.938], [0.564, 8.543, 23.095], [4.396, 6.799, 22.62], [5.57, 6.639, 18.843], [7.766, 5.26, 17.661], [7.626, 1.904, 17.716], [6.882, 1.279, 19.515], [8.514, 1.825, 20.486], [8.135, 8.041, 13.861], [0.565, 1.543, 23.095], [7.255, 1.546, 24.626], [2.716, 10.017, 18.558], [4.158, 2.14, 17.392], [9.831, 10.468, 20.425], [4.316, 3.352, 20.526], [2.0, 8.545, 24.626], [10.402, 0.445, 18.591], [6.924, 6.797, 22.816], [1.677, 10.294, 22.81], [6.268, 6.524, 16.54], [3.169, 4.881, 20.234], [0.462, 5.04, 20.995], [9.693, 5.049, 24.572], [9.909, 3.328, 20.545], [9.695, 8.546, 24.567], [8.401, 6.795, 24.199], [4.395, 3.302, 22.621], [9.648, 6.798, 22.61], [7.253, 5.047, 24.629], [3.145, 3.293, 24.205], [8.401, 10.295, 24.196], [5.812, 1.546, 23.104], [9.651, 10.298, 22.61], [3.147, 10.293, 24.202], [5.619, 9.294, 14.68], [6.711, 8.544, 19.172], [3.171, 1.685, 20.004], [3.94, 6.755, 20.29], [3.147, 6.793, 24.205], [5.813, 8.547, 23.104], [4.04, 10.096, 20.494], [5.562, 5.111, 21.037], [7.041, 8.219, 17.281], [9.582, 1.215, 13.673], [0.019, 4.781, 14.22], [4.816, 5.35, 12.485], [0.005, 2.945, 13.626], [2.812, 8.487, 17.273], [1.171, 2.244, 16.974], [1.451, 6.07, 14.524], [1.559, 8.281, 13.065], [9.422, 1.126, 15.564], [3.002, 7.047, 18.495], [4.519, 7.649, 12.543], [5.959, 3.377, 19.144], [9.758, 3.595, 18.403], [3.98, 9.877, 16.089], [4.742, 9.025, 15.554], [7.932, 7.145, 19.993], [4.578, 7.779, 15.963], [10.134, 6.191, 18.435], [9.709, 1.797, 17.339], [2.994, 8.489, 20.757], [4.664, 6.496, 12.514], [1.588, 8.445, 15.778], [6.365, 0.668, 14.008], [2.488, 1.439, 18.115], [6.909, 5.282, 19.58]]}, "structure_after_r2SCAN": {"cell_angstrom": [10.5, 10.5, 30.0], "elements": "O Si O O Si Si O O O O O Si O Si O Si O O Si O O O O Si Si O Si O Si O Si O O O Si Si O O Si O O O Si O Si O Si Si Si O O O Si Si O O O Si O O O O O O O Si O O O O O O O O O Hf Hf O O O O O O O O Hf O O O O O O O Hf O O O O O O Hf Hf O O O O Hf O Hf Hf O O O Hf Hf O O O O Hf O O O Hf O Hf O O O Hf Hf Hf O Hf O Hf O Hf Hf Hf Hf O O Hf Sn O O Sn O O O O O O O O O C O O O Sn O C O Sn Sn Sn", "tags": "100000110010011000101101101111001010101110010001001100001110001000001010212211122222122112221212211112211111122111121221112122222222221111221111111111111111111111111111", "positions_angstrom": [[8.598, 9.212, 9.761], [5.124, 1.172, 6.393], [5.323, 3.706, 8.731], [8.865, 1.651, 6.096], [7.66, 2.62, 6.615], [10.136, 1.412, 7.066], [7.849, 1.684, 12.714], [3.767, 0.601, 10.497], [8.237, 4.099, 6.362], [4.528, 6.225, 8.737], [0.066, 10.244, 12.569], [8.641, 9.618, 8.223], [7.549, 8.554, 5.371], [3.62, 1.153, 12.039], [2.989, 2.658, 12.034], [0.167, 6.698, 8.757], [8.772, 8.165, 7.521], [3.753, 8.69, 9.198], [2.917, 10.023, 9.61], [9.89, 0.076, 7.944], [9.558, 4.16, 10.313], [5.005, 1.178, 12.802], [0.75, 8.021, 7.961], [1.234, 7.546, 14.412], [1.512, 9.617, 12.225], [2.434, 0.303, 8.256], [7.375, 8.761, 10.723], [7.845, 7.809, 11.901], [2.136, 3.528, 10.984], [3.19, 4.249, 10.011], [5.025, 7.752, 8.781], [9.002, 6.321, 5.552], [6.359, 2.023, 10.463], [10.246, 2.674, 8.094], [9.7, 4.958, 17.505], [6.013, 2.256, 8.928], [9.964, 4.582, 15.959], [3.163, 4.462, 7.333], [10.051, 2.716, 9.739], [1.241, 4.724, 11.66], [7.019, 10.253, 11.317], [3.552, 1.296, 6.012], [1.809, 5.321, 7.031], [2.617, 0.151, 12.809], [9.44, 5.14, 6.581], [1.423, 5.681, 8.584], [2.34, 0.419, 6.647], [10.257, 5.324, 11.228], [8.935, 7.883, 5.912], [7.305, 10.165, 7.498], [1.724, 9.507, 10.604], [9.56, 5.587, 12.67], [4.047, 4.688, 8.725], [1.264, 8.144, 6.412], [5.156, 1.198, 8.031], [0.493, 4.634, 6.311], [6.19, 8.058, 9.873], [7.614, 1.288, 11.157], [9.013, 1.589, 10.355], [9.471, 5.82, 8.058], [0.996, 1.225, 6.241], [10.416, 8.448, 5.508], [10.126, 7.71, 14.46], [2.024, 6.709, 6.165], [6.22, 2.295, 5.903], [6.49, 9.203, 6.45], [7.465, 2.416, 8.219], [5.609, 8.139, 7.305], [10.345, 6.708, 10.348], [2.268, 9.375, 6.124], [1.072, 2.505, 10.284], [5.518, 10.246, 5.715], [4.748, 4.992, 24.46], [8.811, 4.727, 20.472], [7.232, 10.24, 22.693], [8.707, 3.241, 24.08], [10.123, 6.61, 20.291], [5.821, 8.45, 20.752], [8.123, 9.93, 13.988], [1.983, 3.238, 22.694], [4.75, 8.49, 24.457], [7.23, 3.242, 22.697], [9.955, 3.249, 22.492], [4.751, 1.49, 24.458], [7.407, 6.514, 14.751], [6.118, 4.992, 22.987], [4.708, 10.243, 22.5], [5.658, 4.595, 16.29], [8.367, 9.933, 19.48], [1.983, 6.737, 22.696], [2.308, 1.486, 24.508], [10.002, 1.493, 24.446], [0.796, 1.551, 20.897], [0.869, 4.988, 22.979], [5.822, 10.229, 18.896], [7.562, 8.492, 24.508], [2.307, 4.985, 24.509], [6.506, 1.731, 15.271], [0.314, 8.503, 20.686], [5.865, 1.476, 20.904], [6.042, 2.794, 16.834], [0.872, 8.487, 22.977], [4.704, 6.743, 22.502], [5.882, 6.541, 18.723], [8.049, 5.211, 17.567], [7.957, 1.861, 17.608], [7.217, 1.218, 19.397], [8.831, 1.72, 20.406], [8.323, 7.922, 13.807], [0.873, 1.487, 22.976], [7.563, 1.49, 24.507], [3.07, 9.948, 18.371], [4.341, 2.077, 17.333], [10.143, 10.413, 20.314], [4.607, 3.272, 20.404], [2.308, 8.489, 24.508], [10.87, 0.486, 18.518], [7.232, 6.74, 22.698], [1.985, 10.238, 22.691], [6.503, 6.375, 16.456], [3.488, 4.825, 20.126], [0.759, 4.98, 20.87], [10.001, 4.993, 24.453], [10.215, 3.266, 20.447], [10.003, 8.489, 24.448], [8.708, 6.739, 24.081], [4.703, 3.246, 22.502], [9.955, 6.742, 22.492], [7.561, 4.99, 24.51], [3.453, 3.237, 24.086], [8.709, 10.239, 24.078], [6.12, 1.49, 22.986], [9.958, 10.241, 22.492], [3.455, 10.237, 24.084], [5.742, 8.98, 14.262], [7.018, 8.493, 19.007], [3.445, 1.595, 19.914], [4.26, 6.7, 20.183], [3.455, 6.737, 24.086], [6.121, 8.491, 22.986], [4.361, 10.048, 20.37], [5.87, 5.032, 20.92], [7.168, 8.175, 17.09], [9.633, 1.058, 13.681], [0.141, 4.686, 14.12], [5.842, 4.265, 12.628], [-0.025, 2.848, 13.566], [3.145, 8.402, 17.126], [1.443, 2.291, 16.863], [1.591, 5.951, 14.395], [1.734, 8.211, 13.0], [9.828, 0.836, 15.546], [3.361, 6.98, 18.356], [4.998, 6.437, 12.605], [6.254, 3.286, 19.014], [10.014, 3.533, 18.333], [4.309, 9.662, 15.829], [4.963, 8.744, 15.249], [8.238, 7.094, 19.839], [4.796, 7.529, 15.705], [10.425, 6.127, 18.319], [10.02, 1.753, 17.227], [3.313, 8.44, 20.622], [5.426, 5.351, 12.628], [1.833, 8.287, 15.71], [6.423, 0.46, 13.866], [2.649, 1.365, 18.053], [7.216, 5.208, 19.478]]}, "run_times": ["melt and quench of 2 cells with the learned potential PET-MAD, 64 runs (168 atoms): 2,251 to 5,944 s each on 4 vCPUs (AMD EPYC, Intel Xeon).", "r²SCAN relaxation, 119 runs (168 atoms): 182 to 920 s each on 16 vCPUs (AMD EPYC, Intel Xeon).", "HSE06 single point, 4 runs (168 atoms): 528 to 928 s each on 16 vCPUs (AMD EPYC, Intel Xeon)."]}